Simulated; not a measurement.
{"formula": "ZrRu2", "space_group": "Fd-3m", "property": "electric field gradients and quadrupole couplings", "method": {"name": "r²SCAN", "program": "dft", "known_error": "In our tests on 74 crystals, none a known magnet or with a U, 83 quadrupole couplings lay typically 10% from the measured ones, but small ones can be far off, and in four salts with nearly degenerate d orbitals Fe's Mössbauer splittings were mostly 1.6 to 3 times too large."}, "notes": ["The gradients are for atoms at rest. Vzz is the tensor's principal value of largest size. A coupling is the size of eQVzz/h, for the isotope's tabulated quadrupole moment Q (Stone, IAEA, INDC(NDS)-0833, 2021)."], "caution": "Some of these results are doubtful; see the notes after them.", "values": {"sites": {"Zr": {"Vzz_1e21_V_per_m2": 0.07, "asymmetry": 0.0, "isotope": "91Zr", "quadrupole_coupling_size_MHz": 0.298, "highest_NQR_line_MHz": 0.089}, "Ru": {"Vzz_1e21_V_per_m2": -4.66, "asymmetry": 0.03, "Vzz_axis": "along ⟨111⟩", "isotope": "101Ru", "quadrupole_coupling_size_MHz": 51.8, "highest_NQR_line_MHz": 15.6}}}, "structure": {"origin_choice": 2, "cell": {"a": 7.326}, "sites": [["Zr", "8a", 0.125, 0.125, 0.125], ["Ru", "16d", 0.5, 0.5, 0.5]], "relaxed_in": "r²SCAN", "starting_structure": "a calculated one from the Open Quantum Materials Database"}, "ground_state": {"method": "r²SCAN", "program": "dft", "energy_above_hull_meV_per_atom": 114, "magnetic_order": "antiferromagnetic", "kind_of_order_is_decided_in_this_method": false}, "notes_on_the_results": {"notes": ["Among the atoms of Ru, Vzz lies along 4 different directions.", "By Löwdin's projections, Ru's d orbitals hold 7.28 electrons, and dxy + dx²−y² − (dxz + dyz)/2 − dz² is +0.13, with z along the axis of Vzz. These counts move charge from anions to cations, so they compare only between sites with like neighbours, and to about 0.03 electron. A positive imbalance makes Vzz more positive, but uneven p orbitals, which aren't counted, often outweigh it.", "At Zr, a coarser mesh of k-points may change the gradient by up to a quarter, or by 0.04 × 10²¹ V/m² where it is small.", "The gradients are those of the magnetic state, whose order, uneven filling of the orbitals or slight distortion can give a site a gradient or an asymmetry that the structure's symmetry forbids. Where it makes a site's atoms differ, the largest is given. Vzz runs from −4.66 to −4.31 at Ru. An NQR line leaves out the hyperfine field of that order, which would split it.", "The remaining notes are on the crystal's structure and ground state.", "Another structure of this formula, a measured one (COD 1539261) in space group P6_3/mmc, lies 34 meV per atom below the crystal.", "The magnetic order is undecided, since the lowest states are too close to rank with confidence. DFT often gives a metal weak moments that the real one lacks, so this one's may not be real.", "In its magnetic order, a distortion strains the crystal by up to 0.2%, which is averaged out in the structure that is given."]}, "run_times": {"this_property": ["r²SCAN single point with electric field gradients, 2 runs (12 atoms, spin-polarised): 24 s (500 k-points) and 39 s (864 k-points) on 16 vCPUs (Intel Xeon).", "r²SCAN single point (12 atoms, 512 k-points, spin-polarised): 28 s on 16 vCPUs (Intel Xeon).", "Together these used 24 vCPU-minutes."]}}